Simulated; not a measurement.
{"formula": "V4W2Al3", "space_group": "P-1", "property": "plasma frequency and Fermi velocity", "method": {"name": "r²SCAN", "program": "The DFT code and BoltzTraP2 26.3.1", "known_error": "In our tests on 28 metals, its plasma frequencies missed the measured ones by 13% in the median and were mostly too high, most of all in the magnets Fe and FeSn, at 1.7 and 2.6 times the measured."}, "notes": ["BoltzTraP2 interpolated the bands from 6752 irreducible k-points. The sums over the Fermi surface are at 300 K, without spin–orbit coupling. The plasma frequency is Drude's, unscreened. All electrons are taken to have one mean free path λ, which isn't calculated. Correlations that make electrons heavier are left out."], "values": {"plasma_frequency_eV": 3.0, "rms_fermi_velocity_1e5_m_per_s": 3.03, "resistivity_times_mean_free_path_1e-16_ohm_m2": 18.1, "lowest_plasma_frequency_eV": 2.62, "highest_plasma_frequency_eV": 3.31, "resistivity_times_mean_free_path_along_best_axis_1e-16_ohm_m2": 15.0, "resistivity_times_mean_free_path_along_worst_axis_1e-16_ohm_m2": 22.1}, "structure": {"cell": {"a": 2.642, "b": 6.754, "c": 7.459, "alpha": 100.59, "beta": 91.08, "gamma": 95.53}, "sites": [["V", "2i", 0.3873, 0.9953, 0.667], ["V", "2i", 0.4618, 0.3386, 0.2228], ["W", "2i", 0.2422, 0.6683, 0.1123], ["Al", "1a", 0, 0, 0], ["Al", "2i", 0.0819, 0.3159, 0.5509]], "relaxed_in": "r²SCAN", "starting_structure": "a calculated one from the Alexandria database"}, "ground_state": {"method": "r²SCAN", "program": "dft", "energy_above_hull_meV_per_atom": 104, "magnetic_order": "none"}, "notes_on_the_results": {"notes": ["The plasma frequency is 3.31 eV at 14° from c, 3.04 at 25° from a and 2.62 at 22° from [110], with a root mean square of 3.00. On their own k-mesh, these sums have 0.54 states per eV and atom at the Fermi level.", "The resistivity times λ is 15.0 × 10⁻¹⁶ Ω m² at 16° from c, 18.5 at 31° from [1−10] and 22.1 at 34° from [110], with a harmonic mean of 18.1."]}, "run_times": {"this_property": ["r²SCAN single point with band energies, 11 runs (9 atoms, 390 k-points): from 9 s (bands at 302 k-points) to 26 s (bands at 1,688 k-points) on 16 vCPUs (AMD EPYC), summing to 3.1 min.", "BoltzTraP2, band interpolation and Boltzmann transport, 3 runs (9 atoms): from 4 s (7 bands, 302 irreducible k-points) to 30 s (8 bands, 2,377 irreducible k-points) on 4 vCPUs (AMD EPYC), summing to 41 s.", "BoltzTraP2, band interpolation and Boltzmann transport (9 atoms, 8 bands, 6,752 irreducible k-points): 88 s on 32 vCPUs (Intel Xeon).", "Together these used 99 vCPU-minutes."]}}